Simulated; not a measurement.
{"formula": "LaPdIn", "space_group": "P-62m", "property": "surface energy and work function", "of": {"face": "(1 1 -2 1)", "terminations": ["PdIn, with La at 0.50 Å beneath it as cut", "2 Pd, with 2 La at 0.24 Å beneath it as cut"]}, "method": {"name": "r²SCAN on a slab", "program": "dft", "known_error": "In our r²SCAN tests, work functions were 0.2 eV too low on average and up to 0.7 (37 faces of 16 crystals), and five elements' mean surface energies within 21% of measurement; compounds' are untested."}, "notes": ["The surface stress is rough: in our test on one face of a metal, it went from 0.8 to 1.9 N/m with the mesh and the thickness.", "The cut breaks 11.7 La–In (3.37 to 3.49 Å), 9.1 La–Pd (3.13 to 3.23 Å), 6.5 Pd–In (2.82 to 3.00 Å) and 2.6 In–In (3.30 Å) bonds per nm², for the two new faces together.", "The slab's two sides differ, so its energy and stress are their means, and any pair of numbers is in the order of the terminations.", "The slab is bare and stoichiometric. A learned potential (PET-OMat) chose its cut and starting positions, from which r²SCAN relaxed it, with its middle held. A reconstruction may have been missed, and no other thickness was tried."], "values": {"mean_surface_energy_J_per_m2": 0.96, "work_function_eV": [3.68, 3.21], "mean_tensile_surface_stress_averaged_over_directions_N_per_m": 1.0, "outer_atoms_move_out_from_slab_middle_A": [{"Pd": -0.21, "In": -0.04}, {"Pd": -0.31}]}, "structure": {"cell": {"a": 7.789, "c": 4.147}, "sites": [["La", "3f", 0.4146, 0, 0], ["Pd", "1a", 0, 0, 0], ["Pd", "2d", "1/3", "2/3", 0.5], ["In", "3g", 0.7552, 0, 0.5]], "relaxed_in": "r²SCAN", "starting_structure": "a calculated one from the Open Quantum Materials Database", "slab": {"atoms": 36, "thickness_A": 11.4, "surface_cell": {"a": 8.82, "b": 8.82, "gamma": 99.7}}}, "ground_state": {"method": "r²SCAN", "program": "dft", "energy_above_hull_meV_per_atom": 0, "magnetic_order": "none"}, "notes_on_the_results": {"notes": ["Another cut of this face gives 1.02 J/m², as the mean of its two sides."]}, "run_times": {"this_property": ["The learned potential PET-OMat, first guess at the structure, which DFT may not use (9 atoms): 13 s on 4 vCPUs (AMD EPYC).", "The learned potential PET-OMat, screening and relaxations of candidate slabs, 3 runs (at most 112 atoms): from 17 s (1 face) to 1.9 min (10 faces) on 16 vCPUs, summing to 2.9 min.", "r²SCAN relaxation in a fixed cell, 4 runs (cell with vacuum): from 37 s (18 atoms, 45 k-points, 5 steps) to 7.2 min (72 atoms, 15 k-points, 5 steps) on 16 vCPUs (AMD EPYC), summing to 10 min.", "r²SCAN single point, 5 runs: from 28 s (27 atoms, 49 k-points, cell with vacuum) to 8.0 min (72 atoms, 28 k-points, cell with vacuum) on 16 vCPUs (AMD EPYC), summing to 14 min.", "r²SCAN single point, 3 runs (9 atoms): from 33 s (784 k-points) to 2.6 min (1,127 k-points) on 4 vCPUs (AMD EPYC), summing to 4.7 min.", "Together these used 7.6 vCPU-hours.", "These runs were for 4 cuts of its faces together."]}}